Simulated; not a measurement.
{"formula": "AlP", "space_group": "F-43m", "property": "sound speeds, the Debye temperature, and rough estimates of the thermal conductivity", "method": {"name": "Christoffel's equation for sound, starting from the crystal as relaxed in optB88-vdW", "program": "VASP 6.6.1", "run_in": "optB88-vdW", "by_quantity": ["Debye temperature, longitudinal speed of sound, transverse speed of sound: optB88-vdW, from the elastic constants"], "in_general": "The elastic constants, from strained cells in the ground state's own method, give the speeds and the Debye temperature. Cahill's model gives the conductivity of a glass, and Slack's formula a rough one for the crystal, with no scattering calculated and the anharmonicity guessed from Poisson's ratio. In our test on 51 measured crystals, with r²SCAN's elastic constants, Slack's was typically off by a factor of 2.6, either way. The ground state's own program gives the stresses. Our own scripts fit the elastic constants to them, and apply the published formulas."}, "structure": {"cell": {"a": 5.501}, "sites": [["Al", "4a", 0, 0, 0], ["P", "4c", 0.25, 0.25, 0.25]], "relaxed_in": "optB88-vdW", "starting_structure": "a measured one from the Crystallography Open Database"}, "values": {"longitudinal_sound_speed_of_a_polycrystal_in_km/s": 8.0, "shear_sound_speed_of_a_polycrystal_in_km/s": 4.58, "Debye_mean_of_the_sound_speeds_in_km/s": 5.04, "highest_sound_speed_in_any_direction_in_km/s": 8.51, "lowest_sound_speed_in_any_direction_in_km/s": 3.77, "acoustic_impedance_of_a_polycrystal_in_MRayl": 18.5, "Debye_temperature_from_the_elastic_constants_in_K": 546, "least_lattice_thermal_conductivity_at_300_K_by_Cahill's_model_in_W/(m_K)": 1.03, "lattice_thermal_conductivity_at_300_K_by_Slack's_formula_in_W/(m_K)": 36.8}, "notes_on_the_results": {"notes": ["Sound, from the elastic constants by VASP's optB88-vdW: in a polycrystal 8.00 km/s lengthwise and 4.58 in shear, from a bulk modulus of 83.6 GPa, a shear modulus of 48.4 GPa and a density of 2.31 g/cm³. Its acoustic impedance is 18.5 MRayl.", "The three waves' speeds in km/s are 7.42, 5.21 and 5.21 along a. Over all directions they range from 3.77 to 8.51.", "Debye temperature: 546 K, from a mean speed of 5.04 km/s, which is over the single crystal's directions and weights the slowest waves most.", "Cahill's model gives 1.03 W/(m K) at 300 K for the conductivity that its lattice would have as a glass, which is roughly the least that it could have.", "Slack's formula gives 37 W/(m K) at 300 K, for 2 atoms in the primitive cell and a Grüneisen parameter of 1.54, which is only guessed from Poisson's ratio, 0.26. No scattering of phonons was calculated."]}, "run_times": {"this_calculation": ["The learned potential PET-OMat, finite-difference Hessian to precondition DFT's relaxation, 2 runs (2 atoms): 7 s each on 4 vCPUs (AMD EPYC).", "VASP, optB88-vdW relaxation in a fixed cell for the elastic constants, 2 runs (2 atoms, 432 k-points, 2 steps): 16 to 20 s each on 16 vCPUs (AMD EPYC).", "Together these used 11 vCPU-minutes."]}}